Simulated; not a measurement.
{"formula": "Cs3Bi2Br6Cl3", "space_group": "P-3m1", "property": "spin–orbit splittings at the band edges", "method": {"name": "r²SCAN with spin–orbit coupling", "program": "dft", "known_error": "In our tests on 11 semiconductors with no atom heavier than tellurium, r²SCAN's split-off energies were typically 5% under the measured ones (in Carrier and Wei, arXiv:cond-mat/0403409), while its gaps are usually too narrow, and its spin splittings have had only one test against measurement (Sakano et al., arXiv:1205.3005)."}, "notes": ["The bands, and so the gap, were made self-consistent with spin–orbit coupling, with no atom moved.", "The crystal has an inversion, which with time reversal keeps every level twofold, so no band's spins are split.", "Coordinates of k are in the reciprocal axes of the conventional cell.", "The remaining notes are on the crystal's structure and ground state.", "Without spin–orbit coupling, the gap in r²SCAN+rVV10 of a compound of Pb, Bi or Po can be far wider than the real one, as it is in PbTe and Bi₂Te₃.", "With spin–orbit coupling a gap in r²SCAN+rVV10 is usually too narrow, so it needn't be nearer the real one than the gap without."], "values": {"r²SCAN_gap_without_the_coupling_eV": 2.94, "r²SCAN_gap_with_the_coupling_eV": 2.05, "valence_top_at": "near k = (0.08, 0.08, 0)", "conduction_bottom_at": "A", "valence_spin_splitting_meV": 0, "valence_spin_splitting_coefficient_α_eV_Å": 0, "conduction_spin_splitting_meV": 0, "conduction_spin_splitting_coefficient_α_eV_Å": 0}, "structure": {"cell": {"a": 7.783, "c": 9.575}, "sites": [["Cs", "1a", 0, 0, 0], ["Cs", "2d", "1/3", "2/3", 0.3312], ["Bi", "2d", "1/3", "2/3", 0.8184], ["Br", "6i", 0.1632, 0.8368, 0.664], ["Cl", "3e", 0.5, 0, 0]], "relaxed_in": "r²SCAN+rVV10", "starting_structure": "a calculated one, made by putting other elements into a structure from the Materials Project or the Crystallography Open Database and relaxing it with the learned potential PET-OMat"}, "ground_state": {"method": "r²SCAN+rVV10", "program": "dft", "energy_above_hull_meV_per_atom": 0, "magnetic_order": "none"}, "notes_on_the_results": {"notes": ["Without the coupling, the conduction edge at Γ has three levels within 791 meV. With it, the second pair of levels there lies 1.33 eV higher than the first, and the third 1.56 eV higher. The closest fit to one threefold level has a split-off energy of 1.24 eV. That doesn't count as a value, since levels so far apart may be unrelated, and fit by chance.", "Without the coupling, the valence edge isn't a threefold level that lies clear of the other bands, so it gets no split-off energy."]}, "run_times": {"this_property": ["r²SCAN single point, 2 runs (14 atoms): 6 s (18 k-points) and 13 s (100 k-points) on 4 vCPUs (Intel Xeon).", "r²SCAN single point with band energies (14 atoms, 18 k-points, bands at 45 k-points): 6 s on 16 vCPUs (AMD EPYC).", "r²SCAN single point with band energies (14 atoms, 18 k-points, bands at 15 k-points): 12 s on 4 vCPUs (Intel Xeon).", "r²SCAN+SOC single point with band energies (14 atoms, 18 k-points, with a search for the band edges over many further k-points): 7 s on 16 vCPUs (AMD EPYC).", "Together these used 5.5 vCPU-minutes."]}}